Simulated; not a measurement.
{"material": "amorphous SiO₂/largely crystalline HfO₂ with an oxide layer of 50% Al and 50% Ti, at 3.6×10¹⁴ cations/cm²", "family": "thinner and thicker dipole layers between amorphous silica and largely crystalline hafnia", "design": {"dopant": "Al", "codopant": "Ti", "share": 50, "cations": 4}, "added_cations_1e14_per_cm2": {"Al": 1.81, "Ti": 1.81}, "method": "Learned potentials made this structure. NEP89 quenched the two films, and PET-MAD relaxed them, and then, with every mass set to 25 u, melted the middle of the stack at 5000 K, held it at 3200 K for 4.5 ps, cooled it to 1400 K in 9 ps and then to 100 K, and relaxed it. r²SCAN at 500 eV (PAW, Γ point, dipole correction) then relaxed it for up to 12 steps, towards 0.12 eV/Å. Atoms tagged 0 stayed where the potentials put them, and those tagged 2 moved as one body. The undoped stacks' and crystalline oxides' values were calculated beforehand in the DFT code, with the same PAW files. A threshold shift is the vacuum step of a blank, which is the same stack with a layer of HfO₂, less this stack's. The blank's layer has as many cations as this one. What HSE06 adds to the blank is taken from a blank with eight. No cell was tested for whether bonds still join the silica to the hafnia.", "check_against_measurements": "At this dose the method failed its check. With La, Al and Y, mean shifts from the blank were 0.165 V off, where predicting no shift gives 0.166, though the three came out in the measured order. From the stack with no layer, which wasn't the check's zero, they were 0.05 V off. The measured values were interpolated or scaled from other doses, and the other elements and quantities are unchecked at this one. Measured with Al alone, in other stacks: +40 mV for each 10¹⁴/cm² (Suarez-Segovia et al., IEEE Electron Device Letters), and +0.12 V for 0.56 nm of its oxide (Zheng et al., IEEE Transactions on Electron Devices, 2022). Measured with Ti alone, in other stacks: about +0.25 V for 1 nm of its oxide (Maeng et al., Applied Physics Letters 96, 082905, 2010).", "limits": "There is no silicon channel, gate metal or fixed charge, and the layer was put at the interface by hand. The potentials have no explicit long-range electrostatics. PET-MAD's energies favour large dipoles more than r²SCAN's do, so it probably exaggerates differences between layers. The slab's free faces can set its gap. The melt's height is fixed by an assumed volume for each oxide, which the added thickness mostly repeats.", "note": "This is one small glass. Its step scatters from glass to glass by 0.6 to 1.2 V, depending on the layer, so only the mean of many is a prediction. A state's shares are as the DFT code divides it among the atoms, and another division would give other shares.", "zero_of_the_shifts": "The blank only adds HfO₂ to HfO₂, which should shift nothing, yet its vacuum step lies 0.21 ± 0.05 V from that of the stack with no layer, for an unknown cause. So the zero of these shifts is unsure by about that much, and those from the blank were mostly more negative than the measured ones.", "threshold_shift_of_all_cells_V": {"mean": 0.027, "standard_error": 0.071, "cells": 127, "mean_from_the_stack_with_no_layer": 0.244}, "r2SCAN": {"vacuum_step_hafnia_less_silica_eV": 0.592, "slab_gap_eV": 2.667, "highest_filled_state_shares": {"O": 0.96, "Si": 0.0, "Hf": 0.04, "Ti": 0.0, "Al": 0.0}, "lowest_empty_state_shares": {"O": 0.51, "Si": 0.49, "Hf": 0.0, "Ti": 0.0, "Al": 0.0}, "threshold_shift_V": -2.458, "largest_force_left_eV_per_angstrom": 0.113, "dopants": {"Al": {"effective_coordination_number": 3.97, "oxygen_bond_angstrom": 1.763, "share_of_its_oxygens_on_Si": 0.38, "share_of_its_oxygens_on_Hf": 0.62}, "Ti": {"effective_coordination_number": 4.39, "oxygen_bond_angstrom": 1.875, "share_of_its_oxygens_on_Si": 0.22, "share_of_its_oxygens_on_Hf": 0.78}}, "Si_O_Si_bridges": 42, "oxygens_on_one_Si": 10, "O_O_bonds": 0}, "structure_from_the_learned_potentials": {"cell_angstrom": [10.5, 10.5, 28.0], "elements": "O Si O O Si Si O O O O O Si O Si O Si O O Si O O O O Si Si O Si O Si O Si O O O Si Si O O Si O O O Si O Si O Si Si Si O O O Si Si O O O Si O O O O O O O Si O O O O O O O O O Hf Hf O O O O O O O O Hf O O O O O O O Hf O O O O O O Hf Hf O O O O Hf O Hf Hf O O O Hf Hf O O O O Hf O O O Hf O Hf O O O Hf Hf Hf O Hf O Hf O Hf Hf Hf Hf O O Hf O Ti Al O O O Al O O Ti O", "tags": "10000011001001100010110110111100101010111001000100110000111000100000101021221112222212211222121221111221111112211112122111212222222222111122111111111111111", "positions_angstrom": [[8.277, 9.559, 9.724], [5.124, 1.172, 6.33], [5.323, 3.706, 8.668], [8.865, 1.651, 6.033], [7.66, 2.62, 6.552], [10.136, 1.412, 7.003], [7.746, 1.57, 12.007], [2.85, 10.276, 10.979], [8.237, 4.099, 6.3], [4.528, 6.225, 8.674], [9.883, 6.65, 12.698], [8.641, 9.618, 8.16], [7.549, 8.554, 5.308], [5.09, 2.34, 14.544], [5.994, 6.511, 16.655], [0.167, 6.698, 8.694], [8.772, 8.165, 7.458], [3.753, 8.69, 9.135], [2.934, 9.99, 9.455], [9.89, 0.076, 7.882], [0.754, 1.235, 10.144], [5.305, 1.747, 12.989], [0.75, 8.021, 7.898], [0.461, 7.125, 11.649], [1.988, 9.855, 12.392], [2.434, 0.303, 8.194], [7.119, 8.962, 10.731], [7.844, 8.118, 11.838], [1.882, 4.471, 10.96], [3.184, 4.36, 10.0], [5.025, 7.752, 8.719], [9.002, 6.321, 5.49], [5.81, 1.924, 10.39], [10.246, 2.674, 8.032], [1.029, 2.355, 12.932], [6.013, 2.256, 8.865], [10.0, 2.49, 12.438], [3.163, 4.462, 7.271], [0.272, 2.548, 9.557], [1.66, 5.972, 11.541], [6.147, 10.113, 11.372], [3.552, 1.296, 5.95], [1.809, 5.321, 6.969], [0.974, 3.048, 14.402], [9.44, 5.14, 6.518], [1.423, 5.681, 8.522], [2.34, 0.419, 6.584], [8.625, 2.146, 13.237], [8.935, 7.883, 5.85], [7.305, 10.165, 7.436], [0.999, 8.667, 11.844], [5.396, 3.976, 14.739], [4.047, 4.688, 8.663], [1.264, 8.144, 6.349], [5.156, 1.198, 7.968], [0.493, 4.634, 6.248], [6.141, 8.006, 9.825], [6.212, 1.19, 11.778], [1.419, 0.778, 12.909], [9.471, 5.82, 7.996], [0.996, 1.225, 6.178], [10.416, 8.448, 5.445], [0.5, 4.0, 10.155], [2.024, 6.709, 6.102], [6.22, 2.295, 5.84], [6.49, 9.203, 6.387], [7.465, 2.416, 8.156], [5.609, 8.139, 7.243], [10.293, 7.141, 10.156], [2.268, 9.375, 6.062], [2.043, 3.314, 12.077], [5.518, 10.246, 5.653], [4.582, 4.938, 22.642], [2.398, 4.553, 15.863], [7.066, 10.187, 20.874], [8.541, 3.188, 22.261], [1.726, 6.597, 18.603], [6.024, 8.411, 19.049], [1.655, 9.165, 16.236], [1.816, 3.184, 20.875], [4.584, 8.436, 22.638], [7.063, 3.188, 20.878], [9.788, 3.196, 20.674], [4.584, 1.437, 22.638], [8.655, 1.037, 14.402], [5.951, 4.938, 21.168], [4.541, 10.189, 20.681], [10.198, 3.958, 16.595], [1.516, 1.964, 17.071], [1.816, 6.684, 20.877], [2.142, 1.432, 22.688], [9.836, 1.439, 22.627], [3.531, 0.012, 18.009], [0.703, 4.935, 21.16], [6.062, 1.408, 19.013], [7.396, 8.438, 22.689], [2.141, 4.932, 22.69], [1.143, 8.514, 18.923], [0.882, 4.802, 19.071], [8.658, 2.279, 18.338], [5.409, 10.147, 18.229], [0.706, 8.433, 21.158], [4.538, 6.69, 20.683], [6.634, 4.992, 19.076], [8.687, 7.586, 17.734], [10.034, 10.086, 17.343], [0.082, 3.111, 18.253], [0.975, 7.179, 14.76], [7.353, 10.384, 15.407], [0.706, 1.434, 21.157], [7.397, 1.436, 22.688], [0.426, 1.201, 19.095], [6.618, 8.953, 14.156], [8.917, 0.355, 18.75], [1.629, 10.458, 17.821], [2.142, 8.435, 22.689], [3.567, 2.064, 14.943], [7.065, 6.687, 20.879], [1.819, 10.185, 20.872], [8.276, 7.471, 13.654], [4.806, 3.667, 17.44], [8.953, 5.867, 15.0], [9.834, 4.94, 22.634], [6.585, 3.231, 18.161], [9.836, 8.436, 22.629], [8.542, 6.686, 22.262], [4.536, 3.193, 20.683], [9.789, 6.688, 20.673], [7.394, 4.937, 22.692], [3.287, 3.183, 22.267], [8.542, 10.186, 22.259], [5.953, 1.437, 21.167], [9.792, 10.188, 20.673], [3.288, 10.183, 22.265], [0.546, 6.425, 17.031], [7.036, 6.838, 18.352], [8.004, 3.552, 13.76], [0.388, 5.26, 15.301], [3.288, 6.683, 22.267], [5.954, 8.438, 21.166], [4.217, 5.2, 16.409], [7.437, 4.043, 16.564], [7.459, 10.362, 17.459], [10.202, 8.213, 16.478], [3.859, 7.18, 15.129], [5.578, 7.789, 15.239], [2.193, 2.778, 15.666], [3.452, 6.317, 17.852], [8.962, 8.792, 15.045], [6.619, 6.415, 14.175], [2.391, 8.202, 14.9], [2.856, 9.205, 13.548], [6.097, 1.446, 15.465], [7.316, 4.723, 14.936], [5.514, 9.234, 16.376]]}, "structure_after_r2SCAN": {"cell_angstrom": [10.5, 10.5, 28.0], "elements": "O Si O O Si Si O O O O O Si O Si O Si O O Si O O O O Si Si O Si O Si O Si O O O Si Si O O Si O O O Si O Si O Si Si Si O O O Si Si O O O Si O O O O O O O Si O O O O O O O O O Hf Hf O O O O O O O O Hf O O O O O O O Hf O O O O O O Hf Hf O O O O Hf O Hf Hf O O O Hf Hf O O O O Hf O O O Hf O Hf O O O Hf Hf Hf O Hf O Hf O Hf Hf Hf Hf O O Hf O Ti Al O O O Al O O Ti O", "tags": "10000011001001100010110110111100101010111001000100110000111000100000101021221112222212211222121221111221111112211112122111212222222222111122111111111111111", "positions_angstrom": [[8.334, 9.463, 9.726], [5.124, 1.172, 6.33], [5.323, 3.706, 8.668], [8.865, 1.651, 6.033], [7.66, 2.62, 6.552], [10.136, 1.412, 7.003], [8.059, 1.415, 11.856], [3.18, 10.417, 10.974], [8.237, 4.099, 6.3], [4.528, 6.225, 8.674], [10.262, 6.923, 12.741], [8.641, 9.618, 8.16], [7.549, 8.554, 5.308], [5.511, 2.09, 14.614], [6.494, 6.104, 16.715], [0.167, 6.698, 8.694], [8.772, 8.165, 7.458], [3.753, 8.69, 9.135], [2.992, 10.032, 9.47], [9.89, 0.076, 7.882], [0.901, 1.212, 10.074], [5.709, 1.656, 13.019], [0.75, 8.021, 7.898], [0.732, 7.21, 11.552], [2.339, 9.822, 12.34], [2.434, 0.303, 8.194], [7.21, 8.816, 10.756], [7.901, 7.898, 11.834], [1.957, 4.436, 10.978], [3.202, 4.275, 9.964], [5.025, 7.752, 8.719], [9.002, 6.321, 5.49], [5.969, 1.854, 10.388], [10.246, 2.674, 8.032], [1.314, 2.265, 13.012], [6.013, 2.256, 8.865], [10.292, 2.327, 12.519], [3.163, 4.462, 7.271], [0.349, 2.526, 9.542], [1.83, 5.978, 11.443], [6.319, 10.017, 11.408], [3.552, 1.296, 5.95], [1.809, 5.321, 6.969], [1.359, 2.874, 14.514], [9.44, 5.14, 6.518], [1.423, 5.681, 8.522], [2.34, 0.419, 6.584], [8.884, 1.876, 13.183], [8.935, 7.883, 5.85], [7.305, 10.165, 7.436], [1.393, 8.72, 11.538], [5.807, 3.701, 14.909], [4.047, 4.688, 8.663], [1.264, 8.144, 6.349], [5.156, 1.198, 7.968], [0.493, 4.634, 6.248], [6.166, 7.966, 9.811], [6.489, 1.095, 11.737], [1.769, 0.708, 12.942], [9.471, 5.82, 7.996], [0.996, 1.225, 6.178], [10.416, 8.448, 5.445], [0.557, 3.952, 10.205], [2.024, 6.709, 6.102], [6.22, 2.295, 5.84], [6.49, 9.203, 6.387], [7.465, 2.416, 8.156], [5.609, 8.139, 7.243], [10.359, 7.129, 10.17], [2.268, 9.375, 6.062], [2.186, 3.333, 12.127], [5.518, 10.246, 5.653], [5.454, 4.632, 22.768], [2.929, 4.24, 15.986], [7.939, 9.881, 21.0], [9.414, 2.881, 22.387], [2.375, 6.324, 18.708], [6.788, 8.135, 19.186], [2.173, 8.965, 16.249], [2.689, 2.878, 21.001], [5.456, 8.13, 22.764], [7.936, 2.882, 21.004], [10.661, 2.89, 20.8], [5.457, 1.131, 22.765], [8.942, 0.702, 14.272], [6.824, 4.632, 21.295], [5.414, 9.883, 20.808], [10.737, 3.773, 16.863], [2.046, 1.667, 17.132], [2.689, 6.378, 21.004], [3.014, 1.126, 22.815], [10.709, 1.133, 22.753], [4.187, -0.27, 18.118], [1.575, 4.628, 21.286], [6.813, 1.104, 19.17], [8.268, 8.132, 22.816], [3.014, 4.626, 22.816], [1.956, 8.268, 19.072], [1.668, 4.489, 19.188], [9.348, 1.987, 18.508], [6.055, 9.867, 18.451], [1.578, 8.127, 21.284], [5.41, 6.383, 20.809], [7.394, 4.674, 19.163], [9.202, 7.202, 17.675], [10.639, 9.69, 17.574], [0.769, 2.815, 18.444], [1.413, 6.935, 14.846], [7.774, 10.098, 15.516], [1.579, 1.127, 21.283], [8.269, 1.13, 22.814], [1.139, 0.891, 19.223], [6.974, 8.692, 14.247], [9.554, 0.068, 18.927], [2.269, 10.126, 17.93], [3.014, 8.129, 22.815], [3.974, 1.79, 14.942], [7.938, 6.381, 21.005], [2.691, 9.879, 20.998], [8.557, 7.335, 13.662], [5.433, 3.295, 17.652], [9.477, 5.502, 14.926], [10.707, 4.633, 22.76], [7.283, 2.913, 18.278], [10.709, 8.13, 22.756], [9.415, 6.379, 22.388], [5.409, 2.886, 20.81], [10.662, 6.382, 20.799], [8.267, 4.631, 22.818], [4.16, 2.877, 22.394], [9.415, 9.88, 22.385], [6.826, 1.13, 21.293], [10.665, 9.882, 20.799], [4.161, 9.877, 22.391], [1.138, 6.242, 17.166], [7.582, 6.513, 18.371], [8.23, 3.244, 13.744], [0.916, 4.993, 15.522], [4.161, 6.377, 22.394], [6.827, 8.132, 21.293], [4.802, 4.744, 16.581], [7.991, 3.647, 16.579], [8.088, 10.181, 17.542], [10.706, 7.96, 16.489], [4.306, 7.076, 15.155], [6.026, 7.492, 15.384], [2.632, 2.493, 15.716], [4.076, 6.003, 17.944], [9.351, 8.533, 15.13], [7.061, 6.136, 14.273], [2.81, 8.008, 14.88], [3.105, 9.01, 13.46], [6.476, 1.114, 15.491], [7.842, 4.463, 15.004], [6.176, 8.869, 16.603]]}, "run_times": ["melt and quench of 2 cells with the learned potential PET-MAD, 64 runs (155 atoms): 1,878 to 4,129 s each on 4 vCPUs (AMD EPYC, Intel Xeon).", "r²SCAN relaxation, 128 runs (155 atoms): 105 to 705 s each on 16 vCPUs (AMD EPYC, Intel Xeon).", "HSE06 single point, 4 runs (155 atoms): 358 to 824 s each on 16 vCPUs (AMD EPYC, Intel Xeon)."]}